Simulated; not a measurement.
{"material": "amorphous Ta₅₈La₄₂ oxide", "nominal_atomic_percent": {"La": 13.64, "O": 67.53, "Ta": 18.83}, "how_its_cells_were_made": "The learned potential PET-MAD-S 1.6 cooled 6 melts of about 98 atoms (starting temperature 4300 to 4500 K) at 95 to 99 K/ps, with its pressure corrected to DFT's, to 45% of their starting temperature, and then to 300 K in a few ps. VASP, in r²SCAN+rVV10 without spin, then relaxed each glass's atoms and volume at 0 K. Springs kept the hot anions from pairing. So fast a quench leaves more disorder than a real glass has, and the composition may really crystallise or unmix.", "cell": "Number 3 of 6. One cell's values scatter about the glass's.", "atoms_in_the_cell": {"La": 13, "O": 67, "Ta": 19}, "structure": {"method": "A learned potential's quench, last relaxed in r²SCAN+rVV10 by our DFT code.", "cubic_cell_side_angstrom": 11.302, "positions_angstrom": {"La": [[5.86, 8.53, 10.03], [3.7, 2.63, 4.51], [6.23, 10.41, 2.83], [5.39, 6.05, 2.11], [0.76, 10.26, 2.95], [1.18, 5.8, 2.53], [7.33, 4.23, 10.21], [8.9, 1.73, 6.52], [2.82, 8.12, 7.59], [7.01, 7.47, 5.27], [1.83, 2.62, 0.19], [10.72, 10.12, 8.12], [3.86, 0.4, 8.61]], "O": [[10.71, 4.19, 3.0], [10.26, 6.43, 1.8], [3.62, 9.64, 10.2], [3.55, 6.35, 9.06], [1.66, 10.01, 0.8], [3.1, 4.11, 10.03], [5.49, 4.0, 3.32], [9.0, 8.58, 4.38], [5.02, 1.35, 2.99], [3.42, 5.02, 1.31], [10.1, 1.19, 8.63], [10.82, 3.51, 7.05], [10.5, 8.93, 1.23], [9.28, 5.36, 8.98], [10.9, 7.03, 10.66], [7.31, 5.24, 1.08], [4.49, 3.87, 6.43], [11.21, 1.63, 1.94], [5.02, 9.72, 8.06], [10.08, 1.83, 4.28], [0.0, 8.0, 3.51], [2.45, 9.59, 4.91], [3.06, 6.95, 3.39], [9.29, 7.14, 6.41], [8.79, 0.68, 0.69], [4.45, 7.83, 5.74], [7.08, 5.63, 6.76], [6.25, 9.99, 5.25], [7.52, 1.0, 3.17], [3.67, 9.88, 2.61], [2.06, 3.38, 7.69], [1.12, 5.05, 0.13], [8.05, 8.97, 1.6], [10.65, 10.21, 10.51], [3.54, 0.86, 0.12], [2.12, 10.39, 7.56], [7.82, 9.91, 10.27], [5.36, 4.09, 8.7], [2.61, 5.69, 6.75], [8.4, 3.13, 2.41], [1.37, 3.65, 5.06], [8.49, 10.75, 7.03], [1.19, 8.78, 9.34], [5.49, 10.0, 0.68], [1.52, 0.96, 4.13], [7.08, 6.57, 9.56], [0.42, 0.98, 6.7], [0.57, 8.03, 6.95], [8.2, 6.43, 3.14], [3.32, 0.95, 6.17], [9.6, 4.48, 0.17], [9.47, 8.25, 8.89], [0.21, 6.06, 5.26], [0.59, 5.56, 8.44], [7.11, 8.37, 7.51], [1.68, 1.25, 9.35], [7.04, 2.89, 5.47], [0.08, 3.3, 9.9], [6.18, 2.75, 0.69], [6.03, 0.76, 7.46], [9.73, 10.72, 2.86], [11.24, 9.93, 5.44], [2.01, 7.39, 0.45], [4.71, 6.84, 0.05], [5.6, 8.09, 3.35], [1.98, 3.21, 2.58], [7.72, 3.14, 8.07]], "Ta": [[1.77, 11.23, 5.89], [8.42, 6.97, 8.22], [0.63, 8.61, 11.04], [9.0, 4.93, 1.91], [0.45, 2.69, 3.63], [3.61, 10.39, 0.59], [6.44, 3.89, 6.91], [9.38, 7.98, 2.63], [10.92, 5.24, 10.07], [3.06, 5.9, 11.01], [6.62, 10.34, 7.03], [9.05, 10.18, 0.25], [6.39, 2.58, 2.47], [3.82, 8.45, 4.1], [10.79, 7.97, 5.46], [0.36, 2.17, 8.38], [3.54, 4.56, 8.14], [9.36, 1.19, 2.54], [0.84, 4.86, 6.6]]}}, "density": {"method": "The volume that VASP's r²SCAN+rVV10 gave after the learned potential's quench.", "known_error": "It was 4% from the measured density (root mean square) in 45 oxide glasses and dense films.", "g_per_cm3": 7.26}, "thermal_conductivity": {"method": "Calculated by the harmonic theory of Allen and Feldman, in r²SCAN+rVV10 without spin, by our plane-wave PAW DFT code. That relaxed the cell's atoms again at its volume, to 0.003 eV/Å, and found its force constants by perturbation theory, at 500 eV and Γ. They were interpolated to 4×4×4 wavevectors, with the long-ranged forces of the Born charges. A mode's diffusivity sums its couplings to the others by the heat flux, and we gave that sum's delta function a Gaussian's standard deviation of 1 meV, which is four spacings of the lower half of the modes. The modes have Bose–Einstein statistics, and the structure is frozen at every temperature. Anharmonicity, the long free paths of sound waves, any electrons' heat and a film's interfaces are left out.", "known_error": "It usually reads low, and it failed its check on films. For about 55 bulk oxide glasses at room temperature, it gave a median 0.8 of the measured value, and 0.65 to 1.1 for eight in ten. About a quarter of those were measured as diffusivities, which we multiplied by our own heat capacities. For 19 oxide and nitride films the median was 0.8 too, but that range was 0.5 to 1.6, and it predicted the changes between one laboratory's films no better than assuming none. In–Zn and In–Ga–Zn oxides read 0.45 to 0.75, and no oxide of Hf or Zr could be checked. Other temperatures are nearly unchecked, and the cold values can be much lower still, as Si₃N₄'s was at 100 K.", "cautions": ["Some of these results are doubtful; see the notes after them."], "at_300_k_w_per_m_k": 0.653, "along_x_y_and_z_at_300_k_w_per_m_k": [0.636, 0.662, 0.662], "by_temperature_w_per_m_k": {"100 K": 0.35, "150 K": 0.465, "200 K": 0.549, "250 K": 0.609, "300 K": 0.653, "400 K": 0.708, "500 K": 0.738, "600 K": 0.757}, "notes_on_the_results": {"cautions": ["In this cell, some interpolated modes away from Γ are imaginary, and are left out."]}}, "dielectric_response": {"method": "Perturbation theory in r²SCAN+rVV10 by our DFT code, on a shifted 2×2×2 mesh, with the ions' part from the harmonic modes at Γ. One soft mode can dominate that part in a cell.", "known_error": "These weren't themselves checked against measurements. In 356 oxide cells both constants were a median 2% above those of a method in VASP, whose static constant erred by about 25% against measured oxides. That one was 1.6 to 1.8 times too high for five of nine films with much La or Zr, and only 0.4 to 0.6 of the four highest measured constants, those of Nb₂O₅, SrTa₂O₆, LaLuO₃ and a bismuth borate.", "electronic_dielectric_constant": 4.17, "static_dielectric_constant": 20.9, "mean_born_charges_e": {"La": 4.35, "O": -2.44, "Ta": 5.64}}, "run_times": ["r²SCAN+rVV10 relaxation, perturbation theory with a field and Allen–Feldman sums in our DFT code (99 atoms): 720 s on 16 vCPUs (AMD EPYC)."]}